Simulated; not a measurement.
{"material": "amorphous Al₇₀Si₁₉B₁₁ oxynitride with 36% N", "family": "silicate glasses and oxynitrides", "design": {"base": "Al", "second": "B", "second_percent": 11, "third": "Si", "third_percent": 19, "fourth": null, "fourth_percent": 0, "nitrogen": 36}, "nominal_atomic_percent": {"Al": 29.77, "B": 4.68, "N": 20.69, "O": 36.79, "Si": 8.08}, "method": "One cell of this glass, which learned potentials quenched from the melt and DFT then relaxed. One cell's values scatter about the glass's. Springs kept the hot anions from pairing. So fast a quench leaves more disorder than a real glass has, and the composition may really crystallise or unmix. VASP then calculated the cells in r²SCAN+rVV10 at one k-point, without spin. A cell counts as relaxed if no force is over 0.15 eV/Å. A learned potential proposes how the ions follow a strain or a field, and directions in which it slides are pinned. That can leave one cell's modulus a fifth too high. The moduli are Voigt's averages, an upper bound. Neighbours are counted within 1.32 times the cation's usual distance to its three nearest anions, and their means are over the cations. The mean bond length averages each kind of bond's median. The formation energy is from the elements' crystals and molecules, whose runs had their own cutoff and k-meshes, with no correction. The electrons' responses are plain r²SCAN's. The spectrum is of independent electrons on a finer mesh, with the empty bands raised by HSE06's shift. Tauc's line is fitted where α is 30,000 to 200,000 per cm, and no gap is given where it ends well below the cells' lowest transitions. The index is at 633 nm, from ε∞ in a finite field, with that spectrum's dispersion.", "check_against_measurements": {"summary": "Against measurements on dense films and bulk glasses of oxides and oxynitrides, this method's mean error, and its root-mean-square error in a change, were: density 1% low and 5% (45 cases); Young's modulus 18% low and 21% (29 cases); index 1% high and 3% (34 cases); dielectric constant κ 3% low and 37% (76 cases); Tauc gap 13% low and 23% (31 cases, and 1 with no value). Over amorphous materials of all sorts, they were 1% high and 2% for 50 bond lengths, and 1% high and 13% for 53 coordination numbers. No formation energy or thermal conductivity was compared.", "properties": {"density": {"bar": "met", "least_change_taken_as_resolved": "12%"}, "Young's modulus": {"bar": "missed, with an error in a change of 21% (23% among films), against a bar of 11% and 64% for predicting no change", "least_change_taken_as_resolved": "26%"}, "refractive index": {"bar": "missed, with an error in a change of 4.1% among films, against a bar of 3.5% and 19% for predicting no change", "least_change_taken_as_resolved": "7%"}, "dielectric constant κ": {"bar": "missed, with an error in a change of 37% (45% among films), against a bar of 15% and 90% for predicting no change", "least_change_taken_as_resolved": "57%"}, "Tauc gap": {"bar": "missed, with an error in a change of 23%, against a bar of 9% and 39% for predicting no change", "least_change_taken_as_resolved": "26%"}, "mean bond length": {"bar": "missed, with an error in a change of 2.7% among films, against a bar of 2% and 22% for predicting no change", "least_change_taken_as_resolved": "4%"}, "mean coordination number": {"bar": "missed, with an error in a change of 13% (15% among films), against a bar of 10% and 69% for predicting no change", "least_change_taken_as_resolved": "17%"}}}, "caution": "Some of these results are doubtful; see the notes after them.", "atoms_in_the_cell": {"Al": 30, "B": 5, "N": 21, "O": 37, "Si": 8}, "density_g_per_cm3": 2.935, "youngs_modulus_gpa": 175.446, "mean_coordination": 4.163, "mean_bond_length_angstrom": 1.785, "formation_energy_ev_per_atom": -2.369, "static_dielectric_constant": 7.638, "refractive_index": 1.784, "tauc_gap_ev": 4.942, "bulk_modulus_gpa": 125.942, "shear_modulus_gpa": 69.192, "electronic_dielectric_constant": 3.115, "hse06_gap_between_levels_at_gamma_ev": 4.207, "failures": [], "structure_from_the_learned_potential": {"cubic_cell_side_angstrom": 10.393, "positions_angstrom": {"Al": [[8.035, 5.849, 0.174], [3.682, 0.243, 2.803], [3.961, 2.708, 9.979], [1.956, 1.825, 4.809], [0.662, 4.566, 3.683], [8.666, 9.767, 9.832], [8.829, 9.826, 6.417], [0.65, 4.492, 6.316], [4.76, 3.147, 5.6], [7.333, 7.862, 4.355], [8.469, 3.335, 2.139], [9.309, 2.741, 5.368], [6.681, 8.89, 7.38], [7.021, 1.793, 3.67], [5.065, 7.227, 9.344], [4.063, 0.38, 6.124], [5.022, 5.474, 4.112], [2.977, 7.636, 2.267], [9.82, 7.733, 8.599], [8.908, 5.062, 7.83], [2.428, 6.803, 7.889], [1.962, 1.047, 8.933], [9.952, 7.041, 5.503], [6.747, 1.535, 6.833], [0.892, 9.669, 1.03], [0.363, 9.319, 4.086], [1.233, 9.616, 6.965], [5.97, 3.858, 1.117], [6.078, 5.935, 6.664], [9.349, 1.869, 8.128]], "B": [[10.034, 1.415, 0.455], [9.188, 0.553, 2.445], [8.868, 6.213, 2.891], [2.552, 9.498, 4.538], [1.715, 5.294, 1.259]], "N": [[2.955, 10.213, 7.538], [4.799, 9.003, 9.622], [2.009, 8.3, 3.924], [8.379, 9.116, 8.152], [10.23, 8.871, 5.794], [5.579, 0.056, 7.279], [5.188, 0.059, 1.822], [10.16, 3.564, 8.348], [1.903, 4.335, 2.375], [3.748, 0.866, 9.814], [5.45, 3.657, 9.769], [8.93, 7.069, 4.006], [10.223, 9.949, 2.499], [0.742, 3.131, 4.963], [7.087, 4.984, 7.858], [7.823, 0.275, 3.044], [1.023, 5.878, 5.013], [1.638, 0.065, 5.015], [2.751, 9.488, 1.514], [8.641, 1.293, 6.37], [9.474, 1.82, 1.699]], "O": [[1.153, 8.064, 8.073], [6.538, 8.254, 2.753], [4.874, 4.891, 5.854], [6.404, 6.663, 0.083], [0.973, 0.977, 0.213], [2.368, 2.867, 9.043], [1.356, 4.829, 0.005], [5.809, 5.431, 2.409], [1.786, 6.623, 1.482], [3.933, 9.878, 4.487], [9.506, 6.61, 7.123], [7.349, 9.0, 5.696], [5.981, 1.821, 5.085], [6.278, 6.574, 4.948], [7.511, 2.324, 8.344], [9.17, 1.108, 9.789], [3.013, 7.249, 6.286], [3.609, 6.415, 9.044], [7.427, 9.502, 0.593], [0.539, 0.715, 7.861], [1.676, 5.122, 7.707], [6.637, 2.754, 2.276], [3.569, 6.429, 3.77], [3.412, 2.019, 5.795], [10.179, 8.874, 10.202], [8.377, 2.89, 3.937], [2.81, 1.789, 3.149], [9.242, 4.363, 6.118], [9.52, 4.942, 2.775], [8.067, 6.565, 1.8], [7.785, 4.218, 0.706], [4.08, 3.192, 1.312], [5.457, 2.819, 7.241], [4.264, 3.768, 3.849], [5.822, 7.397, 7.666], [9.235, 6.215, 9.424], [4.548, 7.458, 1.484]], "Si": [[4.352, 10.196, 8.52], [6.395, 3.562, 8.417], [4.173, 9.902, 0.525], [2.411, 6.871, 4.854], [3.216, 3.348, 2.652], [6.073, 6.933, 1.719], [6.772, 9.83, 2.011], [1.229, 4.095, 8.977]]}}, "structure_relaxed_by_dft": {"cubic_cell_side_angstrom": 10.376, "positions_angstrom": {"Al": [[8.013, 5.84, 0.158], [3.689, 0.242, 2.802], [3.946, 2.706, 9.961], [1.953, 1.819, 4.805], [0.641, 4.555, 3.668], [8.653, 9.746, 9.826], [8.813, 9.803, 6.403], [0.653, 4.487, 6.298], [4.746, 3.14, 5.597], [7.312, 7.85, 4.358], [8.448, 3.333, 2.123], [9.288, 2.739, 5.36], [6.668, 8.877, 7.381], [7.004, 1.793, 3.659], [5.058, 7.21, 9.329], [4.077, 0.386, 6.113], [5.012, 5.458, 4.101], [2.984, 7.626, 2.26], [9.812, 7.725, 8.59], [8.894, 5.056, 7.821], [2.42, 6.798, 7.869], [1.968, 1.038, 8.906], [9.926, 7.024, 5.494], [6.737, 1.532, 6.82], [0.91, 9.645, 1.026], [0.361, 9.31, 4.085], [1.227, 9.61, 6.946], [5.947, 3.857, 1.116], [6.056, 5.929, 6.654], [9.331, 1.86, 8.122]], "B": [[10.033, 1.427, 0.453], [9.196, 0.562, 2.449], [8.833, 6.207, 2.885], [2.541, 9.475, 4.542], [1.705, 5.285, 1.262]], "N": [[2.95, 10.211, 7.521], [4.8, 8.986, 9.604], [2.005, 8.29, 3.91], [8.372, 9.097, 8.141], [10.21, 8.847, 5.783], [5.575, 0.054, 7.271], [5.2, 0.06, 1.828], [10.131, 3.56, 8.351], [1.884, 4.314, 2.368], [3.749, 0.863, 9.803], [5.438, 3.647, 9.755], [8.904, 7.053, 3.999], [10.221, 9.934, 2.494], [0.739, 3.124, 4.953], [7.073, 4.98, 7.845], [7.829, 0.278, 3.05], [1.015, 5.866, 4.997], [1.634, 0.063, 5.014], [2.763, 9.477, 1.513], [8.626, 1.287, 6.355], [9.474, 1.832, 1.696]], "O": [[1.155, 8.061, 8.051], [6.526, 8.245, 2.766], [4.855, 4.881, 5.851], [6.391, 6.652, 0.067], [0.988, 0.971, 0.203], [2.367, 2.862, 9.008], [1.354, 4.822, 0.004], [5.786, 5.412, 2.398], [1.778, 6.615, 1.49], [3.93, 9.865, 4.485], [9.497, 6.599, 7.118], [7.333, 8.983, 5.697], [5.965, 1.819, 5.073], [6.265, 6.552, 4.936], [7.502, 2.318, 8.333], [9.154, 1.098, 9.781], [3.005, 7.243, 6.267], [3.599, 6.402, 9.025], [7.427, 9.455, 0.606], [0.534, 0.722, 7.842], [1.66, 5.121, 7.69], [6.622, 2.752, 2.268], [3.569, 6.421, 3.757], [3.403, 2.015, 5.791], [10.173, 8.86, 10.182], [8.363, 2.89, 3.924], [2.802, 1.778, 3.147], [9.228, 4.35, 6.119], [9.491, 4.935, 2.753], [8.024, 6.559, 1.79], [7.771, 4.212, 0.693], [4.069, 3.185, 1.31], [5.453, 2.813, 7.228], [4.246, 3.757, 3.847], [5.804, 7.388, 7.649], [9.238, 6.211, 9.42], [4.555, 7.458, 1.481]], "Si": [[4.346, 10.183, 8.507], [6.386, 3.559, 8.409], [4.186, 9.881, 0.53], [2.4, 6.862, 4.833], [3.201, 3.334, 2.644], [6.083, 6.921, 1.716], [6.781, 9.814, 2.022], [1.222, 4.086, 8.964]]}}, "notes_on_the_results": {"known_limit": "Over the 6 cells of amorphous Al₇₀Si₁₉B₁₁ oxynitride with 36% N, 3 of the 29 B atoms have only two neighbours. The learned potential's fast quench often leaves such atoms, so boron's coordination here, and the properties that depend on it, needn't be a real glass's."}, "run_times": ["melt and quench on the learned potential PET-MAD-S 1.6 (with VASP's single points, to correct its pressure), 6 runs (99 to 101 atoms): 7,974 to 8,262 s each on 4 vCPUs (AMD EPYC).", "r²SCAN+rVV10 relaxation in VASP, 6 runs (99 to 101 atoms): 213 to 530 s each on 16 vCPUs (AMD EPYC, Intel Xeon).", "r²SCAN response to a field in VASP, 4 runs (99 to 101 atoms): 694 to 1,740 s each on 16 vCPUs (AMD EPYC, Intel Xeon).", "r²SCAN+rVV10 force constants in VASP, 4 runs (99 to 101 atoms): 460 to 544 s each on 16 vCPUs (AMD EPYC).", "r²SCAN+rVV10 elastic constants in VASP, 6 runs (99 to 101 atoms): 556 to 1,551 s each on 16 vCPUs (AMD EPYC).", "HSE06 levels in VASP, 4 runs (99 to 101 atoms): 102 to 287 s each on 16 vCPUs (AMD EPYC).", "r²SCAN optical spectrum in VASP, 4 runs (99 to 101 atoms): 373 to 823 s each on 16 vCPUs (AMD EPYC)."]}